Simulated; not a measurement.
{"formula": "Y4GeSe3", "space_group": "Cmmm", "property": "Bader charges", "method": {"name": "r²SCAN, with Bader's analysis of the density", "program": "our DFT code", "known_error": "In our tests on over 100 crystals, our DFT code's and VASP's mean charges of an element differed by 0.01 e in the median, and by about 0.3 e at most, in perchlorates, where our DFT code's match a calculation with all the electrons."}, "notes": ["Sites are numbered by element in the order of the structure's list, and are given only where an element's atoms differ by 0.05 e or more.", "A Bader charge is not an oxidation state: in a salt it's usually smaller, and in an alloy it also counts how the atoms share the space.", "Our own script averages the atoms' charges, and gives any maximum of the density on a bond between two like atoms of a non-metal or metalloid to those atoms.", "Electrons between the atoms, as in an electride, count as an atom's unless the density has a maximum there."], "caution": "The crystal's structure or ground state is in some doubt; see the notes after the results.", "structure": {"cell": {"a": 8.223, "b": 11.611, "c": 4.102}, "sites": [["Y", "4g", 0.2617, 0, 0], ["Y", "4j", 0, 0.2573, 0.5], ["Ge", "2c", 0.5, 0, 0.5], ["Se", "2d", 0, 0, 0.5], ["Se", "4e", 0.25, 0.25, 0]], "relaxed_in": "r²SCAN", "starting_structure": "a calculated one from the Alexandria database"}, "values": {"mean_charges_e": {"Y": 1.73, "Ge": -2.2, "Se": -1.58}, "charges_of_unlike_sites_e": {"Se1": -1.54, "Se2": -1.6}, "mean_basin_volumes_Å3": {"Y": 16.1, "Ge": 34.0, "Se": 32.4}}, "ground_state": {"method": "r²SCAN", "program": "our DFT code", "energy_above_hull_meV_per_atom": 7, "magnetic_order": "none"}, "notes_on_the_results": {"notes": ["The remaining notes are on the crystal's structure and ground state.", "The crystal lies 7 meV per atom above another structure of this formula, one from Alexandria in space group I4/mmm."]}, "run_times": {"this_property": ["Our DFT code, r²SCAN single point with Bader charges (8 atoms, 432 k-points): 28 s on 4 vCPUs (AMD EPYC)."]}}